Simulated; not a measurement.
{"formula": "RbCeSe2", "space_group": "P6_3/mmc", "property": "band gap", "method": {"name": "HSE06, without phonons or spin–orbit coupling", "program": "dft", "known_error": "We have no test on such magnets, and in our tests on 44 magnetic insulators of 3d metals HSE06 missed the measured gap by 0.7 eV on average."}, "notes": ["Whether the gap is direct is judged in the zone of the magnetic cell, which is twice as large as the crystal's primitive cell and folds its bands.", "The remaining notes are on the crystal's structure and ground state.", "r²SCAN leaves the 4f electron of trivalent Ce at the Fermi level, which can make an insulator a metal. A partly filled 4f shell has several states in r²SCAN, and a calculation can end in one that is up to 0.1 eV per atom above the lowest.", "r²SCAN+rVV10 can choose the wrong magnetic order, or give one to a crystal that really has none."], "caution": "The crystal's structure or ground state is in some doubt; see the notes after the results.", "values": {"band_gap_eV": 3.08, "gap_type": "direct", "least_direct_gap_eV": 3.08}, "structure": {"cell": {"a": 4.382, "c": 15.818}, "sites": [["Rb", "2c", "1/3", "2/3", 0.25], ["Ce", "2a", 0, 0, 0], ["Se", "4f", "1/3", "2/3", 0.6014]], "relaxed_in": "r²SCAN+rVV10", "starting_structure": "a calculated one from the Alexandria database"}, "ground_state": {"method": "r²SCAN+rVV10", "program": "dft", "energy_above_hull_meV_per_atom": 0, "band_gap_eV": 0.99, "magnetic_order": "antiferromagnetic", "kind_of_order_is_decided_in_this_method": false}, "notes_on_the_results": {"notes": ["The remaining notes are on the crystal's structure and ground state.", "The magnetic order is undecided, since the lowest states are too close to rank with confidence."]}, "run_times": {"this_property": ["HSE06 single point with band energies (16 atoms, 18 k-points, bands at 9 k-points, spin-polarised): 16 min on 16 vCPUs (Intel Xeon)."]}}